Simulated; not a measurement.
{"formula": "NbCrB2", "space_group": "Amm2", "property": "optical response and colour of a metal", "method": {"name": "r²SCAN", "program": "dft", "known_error": "In our tests on 21 metals, its reflectance near 633 nm missed the measured one by 4 percentage points in the median, but by 19 to 28 in copper, TiN and AuAl₂, and in an earlier test by 38 in VN."}, "notes": ["The spectrum is that of independent particles, without local fields or spin–orbit coupling. The free electrons' damping isn't calculated, but taken as 0.1 eV. The transitions between bands are smeared by 0.1 eV, and their lifetimes, which would smooth peaks and dips, are left out.", "A reflectance is a flat surface's at normal incidence, and the colour is that of its mirror reflection in daylight. They and ε are means over polarisations. The film is free-standing and has that mean ε, and the sunlight is AM1.5G. The sphere is far smaller than the wavelength, and a value for a range is a mean over photon energy.", "These are the figures of the magnetic order that is given, and can change much with that order. The plasma energy and colour can be far off if the moments are false.", "The lowest plasmon is taken as the first energy at which ε₁ rises through zero with an ε₂ under 2, or under 5 if that zero is sharp. The strongest peak of energy loss can lie far higher. Over 8 eV ε₁ often grazes zero, so the plasmon can be many eV wide, and another zero could have counted. Its energy hasn't been tested against measurement.", "The remaining notes are on the crystal's structure and ground state.", "r²SCAN puts the magnetic metals Cr, Fe and Co too low in energy beside many of their compounds, so one that has been made can seem unstable, most of all where that element is among its competing phases."], "caution": "The crystal's structure or ground state is in some doubt; see the notes after the results.", "values": {"unscreened_plasma_energy_of_free_electrons_eV": 4.57, "least_unscreened_plasma_energy_over_polarisations_eV": 4.09, "polarisation_of_plasmon_and_onset": "along a", "lowest_plasmon_eV": 22.95, "interband_onset_eV": null, "reflectance_percent": {"450 nm": 48, "550 nm": 50, "633 nm": 52, "650 nm": 51}, "permittivity_at_633_nm": {"ε1": 6.7, "ε2": 20}, "interband_ε2": {"0.5 eV": 46, "0.75 eV": 43, "1 eV": 36, "1.25 eV": 25, "1.5 eV": 19, "2 eV": 21, "3 eV": 17, "5 eV": 14}, "colour_CIELAB": {"L*": 76, "a*": 2, "b*": 2, "C*": 3}, "sunlight_absorbed_by_an_opaque_piece_percent": 43, "daylight_through_a_10_nm_film_percent": 22, "width_of_hyperbolic_range_eV": 0.0, "absorption_of_a_small_sphere_in_water_um2_per_um3": {"400 to 700 nm": 12, "700 to 1350 nm": 5.5}, "mean_interband_ε2_from_800_to_2500_nm": 33}, "structure": {"cell": {"a": 3.032, "b": 3.127, "c": 8.344}, "sites": [["Nb", "2a", 0, 0, 0], ["Cr", "2b", 0.5, 0, 0.2909], ["B", "2a", 0, 0, 0.7141], ["B", "2b", 0.5, 0, 0.5988]], "relaxed_in": "r²SCAN", "starting_structure": "a guess, made by putting other elements into another crystal's structure, and relaxing or resizing it with learned potentials"}, "ground_state": {"method": "r²SCAN", "program": "dft", "energy_above_hull_meV_per_atom": 97, "magnetic_order": "antiferromagnetic", "kind_of_order_is_decided_in_this_method": false}, "notes_on_the_results": {"notes": ["The free electrons' plasma energy is 4.57 eV (4.9 along a, 4.1 along b and 4.7 along c). The plasmon is given for light polarised along a, where the crystal conducts best. That polarisation's ε₁ first rises through zero at 2.19 eV, but with an ε₂ of 12 that is too damped to count as a plasmon. The lowest zero that is sharp, or has little loss, is the plasmon at 22.95 eV.", "For light polarised along a, the ε₂ of the transitions between bands is already over 1 at 0.3 eV, the lowest energy that is looked at, so no onset is given. A clear window, in which it stays under 1 just above the plasmon, is looked for only where the plasmon lies under 5 eV.", "At 633 nm, by axis, ε is −2.8 + 14i along a, 14 + 28i along b and 8.5 + 20i along c. Depending on the polarisation, it reflects 52% along a, 54% along b and 49% along c, a contrast of 6 points by the unrounded values.", "The absorption of a small sphere of it in water has no strong, clear peak between 0.5 and 5 eV, but rises to 35 μm² per μm³ by 5 eV. The sphere's plasmon needs ε₁ near −3.5 and a small ε₂.", "From 0.98 eV to 2.18 eV, ε₁ is negative for one polarisation and positive for another, and that is the widest of several such stretches. But to count as hyperbolic it has to be larger in size than ε₂ in both, and no such range is 0.05 eV wide. Within that stretch it comes nearest at 1.48 eV, where ε is −10 + 19i along a, 11 + 21i along b and 0.36 + 20i along c.", "The remaining notes are on the crystal's structure and ground state.", "The magnetic order is undecided, since the lowest states are too close to rank with confidence. DFT often gives a metal weak moments that the real one lacks, so this one's may not be real."]}, "run_times": {"this_property": ["r²SCAN single point with independent-particle optics (8 atoms, 2,688 k-points, 1,344-point k-mesh for the optics, 84 bands, k·p interpolation between the k-points, spin-polarised): 3.5 min on 16 vCPUs (Intel Xeon)."]}}